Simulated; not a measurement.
{"series": "Loss of a proton from M(III) with 1 × ethylenediaminetetraacetate, at a net charge of 0", "what_changes": "the element M", "about": "These values are gathered from the members' own records, and the series may have further members that aren't given here. A pair of members is compared in the methods that have both. The methods disagree on it if two put it in opposite orders, each by more than any stated margin, and it's otherwise too close to tell if one is within that margin. Signs are counted likewise. A percentage is null where the mean size is within the margin. Agreement between methods doesn't show that they're right.", "quantities": [{"quantity": "pKa, with 12 outer waters", "methods_and_checks": ["Single points in def2-TZVPD and SMD water, with any CCSD(T) in a local approximation (DLPNO) and near its basis limit, on B3LYP-D4's structures and vibrations of the lowest forms that a learned potential proposed, at 25 °C. Any CCSD(T) has ωB97M-V's outer waters. All methods share their arrangements, which scatter by about 6 kJ/mol a solute, so small differences between members may be chance. Against 183 pKa values of complexes and oxoacids that were measured, or follow from measured constants, ωB97M-V's values with 12 outer waters were 1.6 powers of ten off on average (26% of their mean size), with a mean error of −0.3. The other methods' average misses were: PBE0-D3(BJ) 2.2, r²SCAN-D4 2.6, CCSD(T) 2.1 (on 81). Between like-charged cases that differ only in the ion or the ligand, the 1548 changes were off by 55% of their measured mean size, and 90% of the 1221 of a power of ten or more had the right sign. Within one oxidation state, the 563 changes were off by 80% of their measured mean size, and 85% of the 362 of a power of ten or more had the right sign. The check of ωB97M-V, whose marks were 2 powers of ten, 50% and 85%, was missed. "], "members": [{"member": "Al", "note": "[Al(C₁₀H₁₃N₂O₈)(H₂O)] ⇌ [Al(C₁₀H₁₂N₂O₈)]⁻ + H₂O + H⁺.", "ωB97M-V": 1.2, "PBE0-D3(BJ)": 1.1, "r²SCAN-D4": 1.9}, {"member": "Fe", "note": "[Fe(C₁₀H₁₃N₂O₈)(H₂O)] ⇌ [Fe(C₁₀H₁₂N₂O₈)(H₂O)]⁻ + H⁺.", "ωB97M-V": -0.1, "PBE0-D3(BJ)": 0.0, "r²SCAN-D4": -0.1}, {"member": "Ga", "note": "[Ga(C₁₀H₁₃N₂O₈)(H₂O)] ⇌ [Ga(C₁₀H₁₂N₂O₈)]⁻ + H₂O + H⁺. Its record lists a doubt.", "ωB97M-V": 1.7, "PBE0-D3(BJ)": 1.4, "r²SCAN-D4": 2.5}, {"member": "Ru", "note": "[Ru(C₁₀H₁₃N₂O₈)(H₂O)] ⇌ [Ru(C₁₀H₁₂N₂O₈)(H₂O)]⁻ + H⁺. Its record lists a doubt.", "ωB97M-V": 1.1, "PBE0-D3(BJ)": -0.5, "r²SCAN-D4": -0.6}, {"member": "In", "note": "[In(C₁₀H₁₃N₂O₈)(H₂O)] + H₂O ⇌ [In(C₁₀H₁₂N₂O₈)(H₂O)₂]⁻ + H⁺.", "ωB97M-V": 1.7, "PBE0-D3(BJ)": 4.6, "r²SCAN-D4": 2.0}, {"member": "Ce", "note": "[Ce(C₁₀H₁₃N₂O₈)(H₂O)₂] ⇌ [Ce(C₁₀H₁₂N₂O₈)(H₂O)₂]⁻ + H⁺.", "ωB97M-V": 2.6, "PBE0-D3(BJ)": 3.9, "r²SCAN-D4": 3.3}], "agreement": {"margin": 0.5, "all methods": {"on_each_member's_sign": {"agree": 4, "disagree": 1, "too_close_to_tell": 1}, "on_each_pair's_order": {"agree": 9, "disagree": 1, "too_close_to_tell": 5}}, "PBE0-D3(BJ) against ωB97M-V": {"on_each_member's_sign": {"agree": 4, "disagree": 0, "too_close_to_tell": 2}, "on_each_pair's_order": {"agree": 9, "disagree": 1, "too_close_to_tell": 5}, "mean_difference": 0.383, "mean_absolute_difference_as_percent_of_the_mean_size": 75.0, "mean_absolute_difference_in_changes_between_members_as_percent_of_their_mean_size": 174.1}, "r²SCAN-D4 against ωB97M-V": {"on_each_member's_sign": {"agree": 4, "disagree": 1, "too_close_to_tell": 1}, "on_each_pair's_order": {"agree": 10, "disagree": 0, "too_close_to_tell": 5}, "mean_difference": 0.133, "mean_absolute_difference_as_percent_of_the_mean_size": 50.0, "mean_absolute_difference_in_changes_between_members_as_percent_of_their_mean_size": 94.9}}}, {"quantity": "pKa, with no outer waters", "methods_and_checks": ["Single points in def2-TZVPD and SMD water, with any CCSD(T) in a local approximation (DLPNO) and near its basis limit, on B3LYP-D4's structures and vibrations of the lowest forms that a learned potential proposed, at 25 °C. Each species' form was chosen by ωB97M-V, allowing for outer waters, and so needn't be its lowest without them, or in another method. Against 184 pKa values of complexes and oxoacids that were measured, or follow from measured constants, ωB97M-V's values with no outer waters were 3.7 powers of ten off on average (61% of their mean size), with a mean error of −1.6. The other methods' average misses were: PBE0-D3(BJ) 3.7, r²SCAN-D4 3.6, LC-ωPBE-D3(BJ) 3.8, CCSD(T) 4.3 (on 98). Between like-charged cases that differ only in the ion or the ligand, the 1583 changes were off by 91% of their measured mean size, and 87% of the 1256 of a power of ten or more had the right sign. Within one oxidation state, the 564 changes were off by 118% of their measured mean size, and 85% of the 363 of a power of ten or more had the right sign. The check of ωB97M-V, whose marks were 2 powers of ten, 50% and 85%, was missed. "], "members": [{"member": "Al", "note": "[Al(C₁₀H₁₃N₂O₈)(H₂O)] ⇌ [Al(C₁₀H₁₂N₂O₈)]⁻ + H₂O + H⁺.", "ωB97M-V": -5.2, "PBE0-D3(BJ)": -2.1, "r²SCAN-D4": -2.7, "LC-ωPBE-D3(BJ)": -3.1}, {"member": "Fe", "note": "[Fe(C₁₀H₁₃N₂O₈)(H₂O)] ⇌ [Fe(C₁₀H₁₂N₂O₈)(H₂O)]⁻ + H⁺.", "ωB97M-V": -4.2, "PBE0-D3(BJ)": -0.6, "r²SCAN-D4": -2.9, "LC-ωPBE-D3(BJ)": -0.6}, {"member": "Ga", "note": "[Ga(C₁₀H₁₃N₂O₈)(H₂O)] ⇌ [Ga(C₁₀H₁₂N₂O₈)]⁻ + H₂O + H⁺. Its record lists a doubt.", "ωB97M-V": -5.1, "PBE0-D3(BJ)": -2.2, "r²SCAN-D4": -2.9, "LC-ωPBE-D3(BJ)": -3.2}, {"member": "Ru", "note": "[Ru(C₁₀H₁₃N₂O₈)(H₂O)] ⇌ [Ru(C₁₀H₁₂N₂O₈)(H₂O)]⁻ + H⁺. Its record lists a doubt.", "ωB97M-V": 0.7, "PBE0-D3(BJ)": 2.8, "r²SCAN-D4": 1.5, "LC-ωPBE-D3(BJ)": 3.1}, {"member": "In", "note": "[In(C₁₀H₁₃N₂O₈)(H₂O)] + H₂O ⇌ [In(C₁₀H₁₂N₂O₈)(H₂O)₂]⁻ + H⁺.", "ωB97M-V": 0.7, "PBE0-D3(BJ)": 4.8, "r²SCAN-D4": 2.2, "LC-ωPBE-D3(BJ)": 4.9}, {"member": "Ce", "note": "[Ce(C₁₀H₁₃N₂O₈)(H₂O)₂] ⇌ [Ce(C₁₀H₁₂N₂O₈)(H₂O)₂]⁻ + H⁺.", "ωB97M-V": 0.3, "PBE0-D3(BJ)": 2.7, "r²SCAN-D4": 1.6, "LC-ωPBE-D3(BJ)": 2.9}], "agreement": {"margin": 0.5, "all methods": {"on_each_member's_sign": {"agree": 5, "disagree": 0, "too_close_to_tell": 1}, "on_each_pair's_order": {"agree": 9, "disagree": 0, "too_close_to_tell": 6}}, "PBE0-D3(BJ) against ωB97M-V": {"on_each_member's_sign": {"agree": 5, "disagree": 0, "too_close_to_tell": 1}, "on_each_pair's_order": {"agree": 11, "disagree": 0, "too_close_to_tell": 4}, "mean_difference": 3.03, "mean_absolute_difference_as_percent_of_the_mean_size": 112.3, "mean_absolute_difference_in_changes_between_members_as_percent_of_their_mean_size": 26.8}, "r²SCAN-D4 against ωB97M-V": {"on_each_member's_sign": {"agree": 5, "disagree": 0, "too_close_to_tell": 1}, "on_each_pair's_order": {"agree": 9, "disagree": 0, "too_close_to_tell": 6}, "mean_difference": 1.6, "mean_absolute_difference_as_percent_of_the_mean_size": 59.3, "mean_absolute_difference_in_changes_between_members_as_percent_of_their_mean_size": 22.2}, "LC-ωPBE-D3(BJ) against ωB97M-V": {"on_each_member's_sign": {"agree": 5, "disagree": 0, "too_close_to_tell": 1}, "on_each_pair's_order": {"agree": 11, "disagree": 0, "too_close_to_tell": 4}, "mean_difference": 2.8, "mean_absolute_difference_as_percent_of_the_mean_size": 103.7, "mean_absolute_difference_in_changes_between_members_as_percent_of_their_mean_size": 31.5}}}]}